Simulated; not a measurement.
{"formula": "CaPt2Al2", "space_group": "P4/nmm", "property": "Bader charges", "method": {"name": "r²SCAN, with Bader's analysis of the density", "program": "our DFT code", "known_error": "In our tests on over 100 crystals, our DFT code's and VASP's mean charges of an element differed by 0.01 e in the median, and by about 0.3 e at most, in perchlorates, where our DFT code's match a calculation with all the electrons."}, "notes": ["Sites are numbered by element in the order of the structure's list, and are given only where an element's atoms differ by 0.05 e or more.", "A Bader charge is not an oxidation state: in a salt it's usually smaller, and in an alloy it also counts how the atoms share the space.", "Our own script averages the atoms' charges, and gives any maximum of the density on a bond between two like atoms of a non-metal or metalloid to those atoms.", "Electrons between the atoms, as in an electride, count as an atom's unless the density has a maximum there.", "The values leave out spin–orbit coupling."], "caution": "The crystal's structure or ground state is in some doubt; see the notes after the results.", "values": {"mean_charges_e": {"Ca": 1.44, "Pt": -2.59, "Al": 1.87}, "charges_of_unlike_sites_e": {"Pt1": -1.87, "Pt2": -3.31}, "mean_basin_volumes_Å3": {"Ca": 13.3, "Pt": 32.2, "Al": 7.3}}, "structure": {"origin_choice": 2, "cell": {"a": 4.157, "c": 10.691}, "sites": [["Ca", "2c", 0.25, 0.25, 0.2504], ["Pt", "2a", 0.75, 0.25, 0], ["Pt", "2c", 0.25, 0.25, 0.6353], ["Al", "2b", 0.75, 0.25, 0.5], ["Al", "2c", 0.25, 0.25, 0.8694]], "relaxed_in": "r²SCAN", "starting_structure": "a calculated one from the Alexandria database"}, "ground_state": {"method": "r²SCAN", "program": "our DFT code", "energy_above_hull_meV_per_atom": 6, "magnetic_order": "none"}, "notes_on_the_results": {"notes": ["The remaining notes are on the crystal's structure and ground state.", "The crystal lies 6 meV per atom above another structure of this formula, one from OQMD in space group I4/mmm."]}, "run_times": {"this_property": ["Our DFT code, r²SCAN single point with Bader charges (10 atoms, 486 k-points): 25 s on 4 vCPUs (AMD EPYC)."]}}